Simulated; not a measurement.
{"material": "amorphous SiO₂/largely crystalline HfO₂ with an oxide layer of 75% Ga and 25% Ge", "family": "dipole layers between amorphous silica and largely crystalline hafnia", "design": {"dopant": "Ge", "codopant": "Ga", "share": 75}, "added_cations_1e14_per_cm2": {"Ga": 5.44, "Ge": 1.81}, "method": "Learned potentials made this structure. NEP89 quenched the two films, and PET-MAD relaxed them, and then, with every mass set to 25 u, melted the middle of the stack at 5000 K, held it at 3200 K for 4.5 ps, cooled it to 1400 K in 9 ps and then to 100 K, and relaxed it. r²SCAN at 500 eV (PAW, Γ point, dipole correction) then relaxed it for up to 12 steps, towards 0.12 eV/Å. Atoms tagged 0 stayed where the potentials put them, and those tagged 2 moved as one body. The undoped stacks' and crystalline oxides' values were calculated beforehand in the DFT code, with the same PAW files. A threshold shift is the vacuum step of a blank, which is the same stack with a layer of HfO₂, less this stack's.", "check_against_measurements": "This method missed its check: for six elements, differences between mean shifts were 0.32 V off, where 0.25 was allowed and predicting no change gives 0.44. That supports a large change's direction, and not its size. The other quantities are unchecked. No measured shift was compared for Ga. No measured shift was compared for Ge.", "limits": "There is no silicon channel, gate metal or fixed charge, and the layer was put at the interface by hand. The potentials have no explicit long-range electrostatics. PET-MAD's energies favour large dipoles more than r²SCAN's do, so it probably exaggerates differences between layers. The slab's free faces can set its gap. The melt's height is fixed by an assumed volume for each oxide, which the added thickness mostly repeats.", "note": "This is one small glass. Its step scatters from glass to glass by 0.6 to 1.2 V, depending on the layer, so only the mean of many is a prediction. A state's shares are as the DFT code divides it among the atoms, and another division would give other shares.", "zero_of_the_shifts": "The blank only adds HfO₂ to HfO₂, which should shift nothing, yet its vacuum step lies 0.26 ± 0.05 V from that of the stack with no layer, for an unknown cause. So the zero of these shifts is unsure by about that much, and those from the blank were mostly more negative than the measured ones.", "threshold_shift_of_all_cells_V": {"mean": 0.175, "standard_error": 0.072, "cells": 128, "mean_from_the_stack_with_no_layer": 0.44}, "r2SCAN": {"vacuum_step_hafnia_less_silica_eV": -3.876, "slab_gap_eV": 0.346, "highest_filled_state_shares": {"Si": 0.06, "O": 0.94, "Hf": 0.0, "Ga": 0.0, "Ge": 0.0}, "lowest_empty_state_shares": {"Si": 0.06, "O": 0.55, "Hf": 0.11, "Ga": 0.16, "Ge": 0.12}, "threshold_shift_V": 1.964, "largest_force_left_eV_per_angstrom": 0.088, "dopants": {"Ga": {"effective_coordination_number": 4.06, "oxygen_bond_angstrom": 1.874, "share_of_its_oxygens_on_Si": 0.59, "share_of_its_oxygens_on_Hf": 0.45}, "Ge": {"effective_coordination_number": 3.94, "oxygen_bond_angstrom": 1.765, "share_of_its_oxygens_on_Si": 0.38, "share_of_its_oxygens_on_Hf": 0.75}}, "Si_O_Si_bridges": 37, "oxygens_on_one_Si": 22, "O_O_bonds": 0}, "structure_from_the_learned_potentials": {"cell_angstrom": [10.5, 10.5, 29.0], "elements": "Si Si O O O O Si Si O Si Si Si O O Si O O O O O Si Si Si O Si Si O O Si Si O Si O O O O O Si Si O O O O O O O O O O O Si O Si O O O Si O O O Si O O O O O O O O Si Si O O O O O O O O Hf Hf O Hf Hf O O Hf O O Hf Hf O O O Hf O O O O O O O Hf O O Hf Hf Hf Hf O O Hf Hf O O O Hf Hf O O O O O O Hf O O Hf Hf O O O O Hf O O Hf O O O Hf O Hf O O Ga Ga Ga Ga Ge O O O O O O O Ge O O Ga O O O Ga", "tags": "010100010111011111010101011000001110111100011011101101011010000110011010122222112222222112211212121211111112222112212221112122121212211111221111111111111111111111111", "positions_angstrom": [[0.085, 1.847, 6.414], [1.155, 8.258, 9.421], [5.733, 1.923, 9.077], [5.022, 3.626, 13.811], [9.48, 2.924, 5.783], [9.494, 8.159, 6.354], [8.336, 3.964, 6.41], [2.248, 0.072, 11.182], [6.788, 7.422, 6.124], [6.623, 3.279, 13.844], [6.829, 0.762, 8.795], [3.362, 3.668, 13.938], [6.843, 3.628, 5.835], [1.533, 9.184, 10.687], [5.105, 9.306, 10.772], [7.444, 4.324, 14.821], [5.897, 8.673, 12.015], [0.021, 7.161, 9.649], [8.656, 5.58, 6.306], [5.798, 7.88, 15.393], [0.212, 9.227, 6.705], [10.402, 5.275, 11.392], [4.4, 2.756, 8.682], [9.805, 4.313, 12.613], [8.275, 7.118, 6.786], [8.918, 7.164, 9.84], [0.623, 6.534, 12.273], [4.267, 8.167, 5.343], [3.259, 9.254, 6.093], [3.869, 7.798, 8.461], [1.657, 8.867, 5.982], [5.261, 3.991, 6.096], [9.931, 1.698, 12.885], [8.649, 8.301, 10.987], [5.125, 10.144, 14.313], [4.216, 2.88, 5.471], [6.723, 1.89, 14.805], [0.263, 0.373, 13.393], [4.502, 8.63, 14.699], [3.741, 3.448, 9.944], [1.594, 2.156, 5.865], [10.28, 0.24, 6.218], [2.362, 7.375, 8.889], [4.727, 8.097, 9.782], [3.856, 10.287, 11.098], [8.092, 7.309, 8.406], [8.31, 1.369, 9.116], [2.62, 2.858, 15.249], [7.528, 3.046, 12.526], [3.715, 9.208, 7.664], [9.136, 2.914, 12.108], [6.713, 10.443, 7.463], [5.203, 6.975, 6.022], [8.408, 6.181, 16.644], [8.313, 3.641, 7.99], [7.332, 0.366, 12.825], [6.642, 0.235, 14.256], [0.012, 2.103, 8.016], [8.96, 5.74, 10.684], [4.516, 6.73, 7.462], [3.172, 1.799, 6.142], [5.078, 5.465, 5.396], [3.427, 1.845, 7.753], [1.065, 4.561, 10.573], [9.442, 2.999, 10.504], [3.462, 0.288, 5.586], [4.916, 3.97, 7.709], [10.406, 4.995, 15.147], [6.428, 10.196, 10.134], [9.313, 2.744, 8.884], [4.458, 9.547, 19.075], [0.502, 9.185, 8.324], [1.468, 9.254, 18.031], [4.281, 4.285, 21.844], [1.804, 2.53, 23.602], [4.613, 6.034, 23.656], [9.863, 2.527, 23.657], [1.804, 6.032, 23.603], [3.825, 7.733, 13.484], [9.471, 2.544, 18.314], [3.17, 9.531, 22.129], [7.053, 9.533, 23.601], [5.758, 7.78, 23.231], [0.507, 4.277, 23.232], [4.281, 0.782, 21.845], [1.753, 7.782, 21.643], [0.506, 7.778, 23.23], [5.618, 2.589, 19.473], [7.572, 9.999, 15.333], [0.509, 0.778, 23.232], [8.421, 9.53, 22.129], [2.673, 3.989, 17.819], [5.557, 5.749, 19.435], [9.533, 0.779, 21.844], [1.514, 4.741, 16.254], [7.003, 7.778, 21.644], [4.616, 8.079, 18.488], [1.804, 9.53, 23.602], [10.265, 7.337, 18.967], [7.055, 6.033, 23.603], [8.597, 7.038, 14.198], [3.046, 9.644, 19.933], [6.78, 4.241, 19.56], [8.192, 2.488, 20.011], [0.314, 2.825, 16.589], [1.609, 7.856, 19.538], [1.653, 4.162, 19.558], [3.17, 6.034, 22.129], [5.756, 0.781, 23.231], [4.612, 9.531, 23.656], [7.051, 2.53, 23.601], [6.376, 7.551, 19.535], [7.697, 8.154, 15.971], [9.864, 6.028, 23.654], [1.753, 4.281, 21.646], [10.212, 0.651, 18.198], [8.42, 2.528, 22.13], [8.421, 6.029, 22.129], [4.61, 2.534, 23.657], [8.227, 9.84, 19.945], [2.924, 2.482, 19.954], [10.482, 4.595, 18.35], [9.531, 4.277, 21.845], [0.427, 2.473, 19.724], [3.17, 2.533, 22.129], [7.003, 0.78, 21.645], [7.694, 1.257, 17.73], [5.756, 4.282, 23.233], [1.37, 0.622, 19.47], [7.001, 4.282, 21.646], [8.1, 5.95, 19.818], [1.753, 0.783, 21.644], [9.532, 7.78, 21.842], [9.539, 9.244, 18.505], [0.385, 9.505, 20.166], [2.428, 6.031, 19.944], [6.794, 0.794, 19.551], [2.757, 5.164, 14.483], [4.282, 7.783, 21.842], [9.863, 9.528, 23.656], [4.01, 2.378, 18.147], [2.372, 1.197, 17.497], [1.38, 8.441, 16.204], [5.168, 3.067, 16.76], [1.63, 6.602, 16.923], [2.307, 6.771, 13.507], [9.23, 5.954, 18.31], [6.864, 2.55, 16.691], [2.227, 3.157, 10.823], [1.485, 1.656, 16.036], [2.657, 3.255, 12.618], [1.778, 1.413, 10.469], [1.013, 7.752, 14.354], [7.571, 8.216, 18.033], [7.834, 3.835, 17.775], [4.858, 0.426, 18.31], [3.25, 8.91, 15.717], [8.776, 5.467, 15.05], [0.727, 0.435, 15.041], [1.725, 0.191, 12.738], [10.046, 7.805, 13.197], [9.748, 8.691, 16.518], [5.711, 9.534, 20.127], [9.802, 9.597, 13.16], [7.485, 9.517, 11.63]]}, "structure_after_r2SCAN": {"cell_angstrom": [10.5, 10.5, 29.0], "elements": "Si Si O O O O Si Si O Si Si Si O O Si O O O O O Si Si Si O Si Si O O Si Si O Si O O O O O Si Si O O O O O O O O O O O Si O Si O O O Si O O O Si O O O O O O O O Si Si O O O O O O O O Hf Hf O Hf Hf O O Hf O O Hf Hf O O O Hf O O O O O O O Hf O O Hf Hf Hf Hf O O Hf Hf O O O Hf Hf O O O O O O Hf O O Hf Hf O O O O Hf O O Hf O O O Hf O Hf O O Ga Ga Ga Ga Ge O O O O O O O Ge O O Ga O O O Ga", "tags": "010100010111011111010101011000001110111100011011101101011010000110011010122222112222222112211212121211111112222112212221112122121212211111221111111111111111111111111", "positions_angstrom": [[0.085, 1.847, 6.414], [1.148, 8.244, 9.397], [5.733, 1.923, 9.077], [4.943, 3.901, 13.524], [9.48, 2.924, 5.783], [9.494, 8.159, 6.354], [8.336, 3.964, 6.41], [2.234, 0.063, 11.102], [6.788, 7.422, 6.124], [6.517, 3.482, 13.585], [6.865, 0.808, 8.697], [3.285, 3.839, 13.698], [6.843, 3.628, 5.835], [1.498, 9.138, 10.704], [5.129, 9.319, 10.716], [7.384, 4.444, 14.661], [5.966, 8.752, 11.978], [0.01, 7.137, 9.584], [8.656, 5.58, 6.306], [5.713, 8.094, 15.084], [0.212, 9.227, 6.705], [10.405, 5.304, 11.271], [4.4, 2.756, 8.682], [9.794, 4.427, 12.557], [8.275, 7.118, 6.786], [8.914, 7.163, 9.801], [0.59, 6.616, 12.083], [4.267, 8.167, 5.343], [3.259, 9.254, 6.093], [3.869, 7.798, 8.461], [1.657, 8.867, 5.982], [5.261, 3.991, 6.096], [9.887, 1.859, 12.838], [8.721, 8.301, 11.034], [5.011, 10.374, 14.042], [4.216, 2.88, 5.471], [6.521, 2.115, 14.554], [0.208, 0.51, 13.253], [4.417, 8.842, 14.389], [3.744, 3.433, 9.956], [1.594, 2.156, 5.865], [10.28, 0.24, 6.218], [2.362, 7.375, 8.889], [4.716, 8.064, 9.8], [3.841, 10.273, 11.035], [8.092, 7.309, 8.406], [8.308, 1.424, 9.245], [2.668, 3.065, 15.091], [7.487, 3.245, 12.329], [3.715, 9.208, 7.664], [9.11, 3.044, 12.022], [6.858, 10.557, 7.362], [5.203, 6.975, 6.022], [8.3, 6.451, 16.352], [8.313, 3.641, 7.99], [7.274, 0.576, 12.62], [6.525, 0.465, 14.021], [0.012, 2.103, 8.016], [8.925, 5.753, 10.631], [4.516, 6.73, 7.462], [3.172, 1.799, 6.142], [5.078, 5.465, 5.396], [3.427, 1.845, 7.753], [1.101, 4.608, 10.494], [9.529, 3.122, 10.461], [3.462, 0.288, 5.586], [4.916, 3.97, 7.709], [10.316, 5.262, 14.978], [6.435, 10.167, 10.026], [9.313, 2.744, 8.884], [4.393, 9.886, 18.725], [0.502, 9.185, 8.324], [1.344, 9.526, 17.685], [4.213, 4.612, 21.513], [1.736, 2.856, 23.271], [4.545, 6.361, 23.325], [9.795, 2.854, 23.326], [1.737, 6.359, 23.272], [3.716, 7.928, 13.202], [9.428, 2.857, 18.008], [3.102, 9.858, 21.798], [6.985, 9.86, 23.27], [5.69, 8.107, 22.9], [0.439, 4.604, 22.901], [4.213, 1.109, 21.514], [1.685, 8.109, 21.312], [0.438, 8.105, 22.899], [5.54, 2.892, 19.236], [7.438, 10.273, 15.142], [0.441, 1.105, 22.901], [8.353, 9.857, 21.798], [2.617, 4.298, 17.53], [5.483, 6.085, 19.165], [9.465, 1.106, 21.513], [1.486, 5.029, 15.946], [6.936, 8.105, 21.312], [4.54, 8.404, 18.165], [1.736, 9.857, 23.271], [10.191, 7.611, 18.662], [6.987, 6.36, 23.272], [8.49, 7.22, 13.894], [2.983, 9.99, 19.585], [6.685, 4.56, 19.232], [8.127, 2.805, 19.705], [0.286, 3.088, 16.313], [1.54, 8.156, 19.184], [1.588, 4.481, 19.24], [3.102, 6.361, 21.798], [5.688, 1.108, 22.9], [4.544, 9.858, 23.325], [6.983, 2.857, 23.27], [6.298, 7.888, 19.211], [7.607, 8.393, 15.635], [9.796, 6.355, 23.323], [1.685, 4.608, 21.315], [10.121, 0.949, 17.905], [8.352, 2.855, 21.799], [8.353, 6.356, 21.798], [4.542, 2.861, 23.326], [8.154, 10.145, 19.608], [2.879, 2.828, 19.653], [10.416, 4.896, 18.084], [9.463, 4.604, 21.514], [0.372, 2.78, 19.423], [3.103, 2.86, 21.798], [6.935, 1.107, 21.314], [7.624, 1.656, 17.397], [5.688, 4.609, 22.902], [1.282, 0.926, 19.155], [6.933, 4.609, 21.315], [8.03, 6.264, 19.52], [1.685, 1.11, 21.313], [9.464, 8.107, 21.511], [9.478, 9.524, 18.155], [0.328, 9.794, 19.843], [2.373, 6.345, 19.641], [6.744, 1.123, 19.206], [2.65, 5.349, 14.156], [4.214, 8.11, 21.511], [9.795, 9.855, 23.325], [3.967, 2.709, 17.859], [2.323, 1.474, 17.275], [1.295, 8.701, 15.839], [5.182, 3.548, 16.608], [1.579, 6.88, 16.628], [2.181, 6.994, 13.179], [9.142, 6.232, 17.996], [6.85, 2.992, 16.343], [2.164, 3.122, 10.688], [1.455, 1.903, 15.796], [2.534, 3.204, 12.505], [1.74, 1.37, 10.342], [0.881, 7.992, 14.028], [7.489, 8.507, 17.704], [7.828, 4.2, 17.522], [4.824, 0.76, 17.961], [3.176, 9.14, 15.418], [8.688, 5.691, 14.78], [0.696, 0.602, 14.901], [1.676, 0.262, 12.641], [9.906, 7.984, 12.772], [9.653, 8.949, 16.204], [5.626, 9.87, 19.804], [9.692, 9.788, 12.997], [7.517, 9.657, 11.507]]}, "run_times": ["melt and quench of 2 cells with the learned potential PET-MAD, 64 runs (165 atoms): 2,608 to 5,691 s each on 4 vCPUs (AMD EPYC, Intel Xeon).", "r²SCAN relaxation, 128 runs (165 atoms): 103 to 816 s each on 16 vCPUs (AMD EPYC, Intel Xeon).", "HSE06 single point, 4 runs (165 atoms): 396 to 759 s each on 16 vCPUs (AMD EPYC)."]}